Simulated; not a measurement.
{"formula": "AgSn2(PO4)3", "space_group": "R-3c", "property": "phonon spectrum", "method": {"name": "harmonic phonons by finite displacements in r²SCAN", "program": "Our DFT code for the forces and phonopy 4.13 for the interpolation, with our own scripts for the force constants and sums", "known_error": "In our tests of r²SCAN, 11 of 136 crystals with a measured structure had an imaginary mode, and in 7 crystals whose lowest mode was at 20i to 73i cm⁻¹, VASP's lay within 9 cm⁻¹ of it."}, "notes": ["The force constants are from frozen waves at 4 distinct wavevectors, on a superlattice that is at least 17 Å across.", "The LO–TO splitting is from Born charges and ε∞ found by perturbation theory in our DFT code with r²SCAN.", "The optical frequencies at Γ are without the shift of the longitudinal modes.", "The zone's boundary is listed only where a wave doubles the cell.", "The dispersion's lines are in the reciprocal axes of the conventional cell, and run from Γ up to the wave that doubles the primitive cell. A point with * is interpolated, which is least sure for the lowest branches, and can make a real mode imaginary. At ζ = 0 the longitudinal modes have their shift for that direction. Only the lowest and the highest modes are listed, and … stands for the rest.", "A negative frequency is an imaginary one.", "Wavevectors q are in the reciprocal axes of the conventional cell.", "The values leave out spin–orbit coupling.", "The remaining notes are on the crystal's structure and ground state.", "r²SCAN puts Cu's and Ag's filled d levels too high, so such a compound's gap is typically 0.8 to 1.5 eV too narrow, and can close."], "caution": "Some of these results are doubtful; see the notes after them.", "values": {"has_imaginary_modes": true, "most_imaginary_frequency_cm-1": -68, "most_imaginary_at": "Γ", "highest_frequency_cm-1": 1261, "optical_frequencies_at_gamma_cm-1": [-68, 32, 32, 37, 37, 41, 41, 87, 87, 92, 101, 119, 120, 120, 123, 123, 133, 156, 156, 158, 158, 164, 164, 167, 178, 180, 180, 185, 185, 188, 200, 211, 211, 226, 229, 229, 239, 244, 244, 281, 293, 293, 298, 298, 302, 335, 335, 368, 368, 374, 376, 388, 388, 402, 402, 416, 416, 416, 416, 429, 429, 443, 448, 524, 524, 530, 530, 540, 543, 550, 550, 557, 560, 560, 571, 617, 631, 631, 647, 647, 668, 1014, 1014, 1014, 1014, 1039, 1039, 1042, 1042, 1073, 1073, 1075, 1075, 1077, 1079, 1084, 1087, 1087, 1089, 1096, 1096, 1116, 1204, 1211, 1217], "highest_longitudinal_frequency_at_gamma_cm-1": 1261, "frequencies_at_zone_boundary_cm-1": {"q = (0, 0, 3/2)": [-30, -30, 28, 28, 28, 28, 79, 79, 79, 79, 93, 93, 93, 93, 110, 110, 127, 127, 133, 133, 133, 133, 151, 151, 175, 175, 175, 175, 189, 189, 199, 199, 199, 199, 204, 204, 220, 220, 221, 221, 221, 221, 289, 289, 309, 309, 309, 309, 346, 346, 346, 346, 393, 393, 393, 393, 399, 399, 418, 418, 424, 424, 424, 424, 447, 447, 534, 534, 534, 534, 542, 542, 548, 548, 548, 548, 564, 564, 640, 640, 640, 640, 654, 654, 1021, 1021, 1021, 1021, 1036, 1036, 1036, 1036, 1073, 1073, 1073, 1073, 1081, 1081, 1091, 1091, 1091, 1091, 1092, 1092, 1180, 1180, 1241, 1241], "q = (1/2, 0, 1/2)": [15, 15, 32, 32, 35, 35, 52, 52, 77, 77, 86, 86, 94, 94, 108, 108, 130, 130, 135, 135, 144, 144, 155, 155, 164, 164, 170, 170, 178, 178, 194, 194, 201, 201, 206, 206, 214, 214, 215, 215, 235, 235, 302, 302, 307, 307, 319, 319, 344, 344, 362, 362, 368, 368, 394, 394, 402, 402, 417, 417, 421, 421, 430, 430, 441, 441, 526, 526, 537, 537, 542, 542, 547, 547, 555, 555, 561, 561, 631, 631, 639, 639, 657, 657, 1021, 1021, 1028, 1028, 1034, 1034, 1046, 1046, 1071, 1071, 1074, 1074, 1079, 1079, 1084, 1084, 1093, 1093, 1106, 1106, 1194, 1194, 1222, 1222], "q = (0, 1/2, 1)": [24, 31, 32, 35, 53, 58, 61, 64, 73, 74, 77, 83, 88, 93, 101, 102, 110, 115, 120, 123, 138, 141, 147, 148, 151, 161, 165, 172, 183, 188, 192, 199, 201, 208, 211, 215, 226, 231, 234, 236, 243, 248, 289, 297, 300, 302, 318, 319, 320, 354, 358, 361, 368, 377, 391, 394, 395, 399, 417, 419, 421, 424, 433, 434, 438, 439, 526, 529, 530, 531, 545, 549, 550, 551, 554, 554, 560, 567, 630, 637, 641, 643, 648, 655, 1014, 1016, 1020, 1029, 1041, 1042, 1051, 1063, 1075, 1076, 1077, 1078, 1078, 1079, 1080, 1083, 1087, 1089, 1089, 1099, 1168, 1208, 1215, 1239]}, "dispersion_cm-1": {"(ζ, 0, 0)": {"ζ = 0": [-68, 0, 0, 0, 32, 33, 37, 41, 41, 41, 87, 87, 92, 101, 119, 120, 120, 123, 123, 133, "…", 1116, 1198, 1204, 1211, 1217], "ζ = 3/4*": [-35, 26, 30, 31, 34, 48, 64, 67, 67, 77, 80, 87, 92, 101, 107, "…", 1103, 1168, 1200, 1223, 1242], "ζ = 3/2": [24, 31, 32, 35, 53, 58, 61, 64, 73, 74, 77, 83, 88, 93, 101, "…", 1099, 1168, 1208, 1215, 1239]}, "(ζ, ζ, 0)": {"ζ = 0": [-68, 0, 0, 0, 32, 33, 37, 41, 41, 41, 87, 87, 92, 101, 119, 120, 120, 123, 123, 133, "…", 1116, 1198, 1204, 1211, 1217], "ζ = 1/3*": [15, 15, 27, 32, 32, 43, 54, 58, 62, 68, 74, 87, 93, 102, 105, "…", 1103, 1181, 1205, 1214, 1232], "ζ = 1/2": [24, 31, 32, 35, 53, 58, 61, 64, 73, 74, 77, 83, 88, 93, 101, "…", 1099, 1168, 1208, 1215, 1239]}, "(0, 0, ζ)": {"ζ = 0": [-68, 0, 0, 0, 32, 32, 37, 37, 41, 41, 87, 87, 92, 101, 119, 120, 120, 123, 123, 135, 156, 156, 158, 158, 164, "…", 1116, 1133, 1204, 1217, 1261], "ζ = 3/4*": [-62, 25, 25, 32, 32, 50, 50, 60, 60, 60, 76, 82, 82, 103, 118, 120, 120, 129, 129, 140, 144, 144, 149, "…", 1105, 1149, 1206, 1219, 1256], "ζ = 3/2": [-30, -30, 28, 28, 28, 28, 79, 79, 79, 79, 93, 93, 93, 93, 110, 110, 127, 127, 133, 133, 133, 133, 151, 151, 175, 175, 175, 175, 189, 189, 199, 199, 199, 199, 204, 204, 220, 220, 221, 221, 221, 221, 289, 289, "…", 1081, 1081, 1091, 1091, 1091, 1091, 1092, 1092, 1180, 1180, 1241, 1241]}}, "density_of_states": {"bin_width_cm-1": 100, "percent_of_modes": [12, 17, 11, 12, 8, 11, 6, 0, 0, 0, 18, 2, 2], "percent_imaginary": 0.3}, "mean_frequency_cm-1": null, "zero_point_energy_meV_per_atom": null, "vibrational_entropy_J_per_K_mol_atoms": null, "isochoric_heat_capacity_J_per_K_mol_atoms": null}, "structure": {"cell": {"a": 8.658, "c": 22.618}, "sites": [["Ag", "6b", 0, 0, 0], ["Sn", "12c", 0, 0, 0.147], ["P", "18e", 0.2915, 0, 0.25], ["O", "36f", 0.0232, 0.1899, 0.9114], ["O", "36f", 0.0275, 0.2089, 0.1942]], "relaxed_in": "r²SCAN", "starting_structure": "a calculated one from the Materials Cloud three-dimensional crystals database, as copied in the data set Massive Atomic Diversity"}, "ground_state": {"method": "r²SCAN", "program": "our DFT code", "energy_above_hull_meV_per_atom": 0, "magnetic_order": "none"}, "notes_on_the_results": {"notes": ["There are imaginary modes at 2 of the 4 wavevectors that were calculated. The lowest calculated mode is 68i cm⁻¹ at Γ. It has 99% of its kinetic energy on O, and moves the atoms mostly perpendicular to c. O moves furthest. So the crystal would distort at 0 K, unless zero-point motion prevents it. Heat can make such a structure stable, which harmonic phonons can't show.", "The sums over the modes don't count as values, since they need every mode to be real. With every imaginary mode, which is 0.3% of all, taken as a real one of the same size, the sums over the zone give a mean frequency of 474 cm⁻¹, a zero-point energy of 88.2 meV per atom, and at 298 K an entropy of 20.0 and a heat capacity of 16.6 J/(K·mol of atoms). The lowest gap in the spectrum runs from 251 to 280 cm⁻¹."]}, "run_times": {"this_property": ["Our DFT code, r²SCAN single point, 86 runs: from 11 s (36 atoms, 4×4×4 k-mesh) to 2.9 min (72 atoms, 32 k-points) on 16 vCPUs, summing to 81 min.", "Our DFT code, r²SCAN DFPT permittivity and Born charges with their ground state (36 atoms, 25 k-points, further k-points of its own for the field's response): 40 s on 16 vCPUs (AMD EPYC).", "phonopy, phonon spectrum and thermal properties from given force constants (36 atoms): 33 s on 4 vCPUs (Intel Xeon).", "phonopy, phonon density of states from given force constants (36 atoms): 10 s on 4 vCPUs (Intel Xeon).", "phonopy, phonon dispersion from given force constants (36 atoms): 2 s on 4 vCPUs (Intel Xeon).", "Together these used 22 vCPU-hours."]}}